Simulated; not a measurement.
{"formula": "VPO4", "space_group": "Cmcm", "property": "Bader charges", "method": {"name": "r²SCAN+U (U = 1 eV on V), with Bader's analysis of the density", "program": "our DFT code", "known_error": "In our tests on over 100 crystals, our DFT code's and VASP's mean charges of an element differed by 0.01 e in the median, and by about 0.3 e at most, in perchlorates, where our DFT code's match a calculation with all the electrons."}, "notes": ["A Bader charge is not an oxidation state: in a salt it's usually smaller, and in an alloy it also counts how the atoms share the space.", "Our own script averages the atoms' charges, and gives any maximum of the density on a bond between two like atoms of a non-metal or metalloid to those atoms.", "The remaining notes are on the crystal's structure and ground state.", "In our tests on oxides, the gap in r²SCAN with a U missed measured ones by 0.5 eV on average, and was about as often too wide as too narrow.", "r²SCAN+U can choose the wrong magnetic order, or give one to a crystal that really has none."], "values": {"mean_charges_e": {"V": 2.04, "P": 3.89, "O": -1.48}, "mean_basin_volumes_Å3": {"V": 8.1, "P": 2.8, "O": 13.4}}, "structure": {"cell": {"a": 5.25, "b": 7.81, "c": 6.294}, "sites": [["V", "4a", 0, 0, 0], ["P", "4c", 0, 0.3505, 0.25], ["O", "8f", 0, 0.2439, 0.0482], ["O", "8g", 0.2432, 0.4659, 0.25]], "relaxed_in": "r²SCAN+U (U = 1 eV on V)", "starting_structure": "a measured one from the Crystallography Open Database"}, "ground_state": {"method": "r²SCAN+U", "program": "our DFT code", "energy_above_hull_meV_per_atom": 0, "magnetic_order": "antiferromagnetic"}, "run_times": {"this_property": ["Our DFT code, r²SCAN+U single point with Bader charges (24 atoms, 144 k-points, spin-polarised): 22 s on 16 vCPUs (AMD EPYC)."]}}